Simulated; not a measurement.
{"formula": "Ag2HgSiSeS3", "space_group": "Cm", "property": "lattice thermal conductivity", "of": {"temperature_K": 600}, "method": {"name": "the phonons' Boltzmann equation with three-phonon, four-phonon and isotope scattering, and wave-like tunnelling between branches, on forces from r²SCAN", "program": "The DFT code, phono3py 4.13 and FourPhonon 1.3, with our own scripts for the force constants", "known_error": "In our tests near 300 K, some in PBEsol, crystals that were too anharmonic for this method or had imaginary modes came out at 0.3 to 4 times the measured value."}, "notes": ["Se and S are ordered here on sites with like surroundings, over which a real sample may mix them at random. The conductivity is the ordered model's. Scattering by disorder is left out, so the disordered alloy's may be several times lower, above all where it mixes unlike masses.", "Wavevectors q are in the reciprocal axes of the conventional cell.", "The values leave out spin–orbit coupling.", "The remaining notes are on the crystal's structure and ground state.", "r²SCAN puts Cu's and Ag's filled d levels too high, so such a compound's gap is typically 0.6 to 1.1 eV too narrow, and can close."], "caution": "Some of these results are doubtful; see the notes after them.", "values": {"conductivity_W_per_m_K": null}, "structure": {"cell": {"a": 8.042, "b": 7.894, "c": 7.048, "beta": 124.17}, "sites": [["Ag", "4b", 0, 0.2235, 0], ["Hg", "2a", 0.4658, 0, 0.4936], ["Si", "2a", 0.9671, 0, 0.4786], ["Se", "2a", 0.3106, 0, 0.7364], ["S", "2a", 0.8572, 0, 0.6923], ["S", "4b", 0.3718, 0.2835, 0.2588]], "relaxed_in": "r²SCAN", "starting_structure": "a calculated one from the Open Quantum Materials Database"}, "ground_state": {"method": "r²SCAN", "program": "dft", "energy_above_hull_meV_per_atom": 29, "magnetic_order": "none"}, "notes_on_the_results": {"notes": ["The conductivity isn't settled, since in displacements as large as thermal motion's at 600 K the cubic forces are 32.6% of the harmonic ones, and we trust force constants of the lattice at rest only up to 30%. The fitted force constants give no imaginary phonon.", "Its phonons' widths are on average 29.6% of their frequencies, counting none as over 100%, where we trust this perturbation theory only up to 8%. Without four-phonon scattering, whose calculated rates are unsure once they are so high, the mean width would be 14.5%. The solution itself came to 0.32 W/(m K), as a mean over directions. That and the figures below may be far off, and count as no values. In our tests, crystals that were too anharmonic mostly came out at 0.4 to 0.9 times their measured conductivities, but CuI at 4 times. The force constants were fitted to the forces in 178 randomly displaced supercells, with Born charges found by perturbation theory with r²SCAN.", "By direction, the solution came to 0.33 W/(m K) along a, 0.32 along b and 0.32 along c, and its principal values are 0.31, 0.32 and 0.33. The lowest lies 22° from the normal to a and b.", "The heat capacity is 1.75 MJ/(m³ K). In displacements as large as classical thermal motion's, the cubic forces are 33% of the harmonic ones. The strongest bonds set that figure, which says little of a loosely held atom. Over all the modes, most of which carry little heat, the phonons' widths are on average 29.6% of their frequencies, and would be 14.5% without four-phonon scattering. Four-phonon collisions make 57% of the scattering of those that carry the heat.", "Half of the heat is carried by phonons below 31 cm⁻¹, and nine tenths below 259, in a spectrum that reaches 519 and whose widest gap runs from 334 to 427. Half is carried by free paths of over 0.44 nm, in modes that hold 2.5% of the heat capacity. Half is carried by phonons that are faster than 1.0 km/s, and half by those that live longer than 0.50 ps. These medians follow whichever modes still carry the heat, so more scattering can raise them.", "By frequency, in steps of 50 cm⁻¹ from zero, the shares of the heat are 64, 17, 4, 2, 3, 2, 0, 0 and 4%, with 5% above 450. By branch, counted from the lowest at each wavevector, the first 6 carry 16, 21, 8, 8, 8 and 5%, and the other 18 together 34%.", "These are the 8 modes with the largest shares of the heat on this mesh of 1,458 wavevectors, each with its number of equivalent wavevectors, its frequency, speed and lifetime, and their joint share: branch 2 at q = (1/9, 0, 0), ×2, 10 cm⁻¹, 1.8 km/s, 8.8 ps, 3.1%; branch 1 at q = (1/9, 1/9, −1/9), ×4, 11 cm⁻¹, 1.6 km/s, 6.7 ps, 2.9%; branch 4 at q = (1/9, 0, 0), ×2, 22 cm⁻¹, 3.5 km/s, 1.9 ps, 2.5%; branch 2 at q = (0, 0, 1/9), ×2, 11 cm⁻¹, 1.7 km/s, 6.4 ps, 2.0%; branch 2 at q = (1/9, 0, −1/9), ×2, 9 cm⁻¹, 1.5 km/s, 7.5 ps, 1.8%; branch 2 at q = (0, 1/9, 1/9), ×4, 12 cm⁻¹, 1.4 km/s, 4.8 ps, 1.6%; branch 1 at q = (1/9, 0, −1/9), ×2, 9 cm⁻¹, 1.6 km/s, 5.5 ps, 1.6%; branch 1 at q = (0, 1/9, 0), ×2, 6 cm⁻¹, 1.3 km/s, 9.7 ps, 1.6%. The modes nearest Γ also stand for the longer waves that the mesh misses, so their shares, and those of the lowest frequencies, depend on the mesh. The four-phonon rates are sampled at random, so the lifetime and share of a mode that is scattered mostly that way can be far off.", "It would be 34% higher without four-phonon scattering, the same with one isotope of each element, and the same by relaxation times, which treat every collision as resisting the flow. Tunnelling between modes gives 83% of it, or 0.27 W/(m K), which is left out of the shares of the heat above. In grains of 100 nm, whose walls scatter every phonon, it is 0.32 W/(m K), or 100% as much. Of the heat in those grains, tunnelling aside, half is carried below 32 cm⁻¹ and nine tenths below 262, and the lowest three branches carry 44%. Tunnelling isn't calculated again for the mean values without four-phonon scattering, with one isotope of each element and in grains, but is held at 0.27 W/(m K).", "By the fitted force constants, the lowest optical mode at Γ is 21 cm⁻¹, moving the atoms mostly along b, with 50% of its kinetic energy on Hg and 39% on Ag; and the lowest mode of the waves that double the cell, at q = (1/2, 1/2, 1/2), is 15 cm⁻¹, with 53% of its kinetic energy on Ag and 33% on Hg. Under 40 cm⁻¹ the fit can be off by tens of cm⁻¹, and can hide a weak instability.", "At 600 K its phonons are strongly damped. Heat then also shifts their frequencies, which is left out, and can change the value by a third or more.", "A separate calculation of its harmonic spectrum, by frozen waves, found no imaginary mode at its own wavevectors."]}, "run_times": {"this_property": ["Drawing of randomly displaced supercells: 2 s on 4 vCPUs (AMD EPYC).", "r²SCAN single point, 102 runs: from 9 s (40 atoms, 9 k-points) to 21 s (40 atoms, 16 k-points) on 16 vCPUs (AMD EPYC), summing to 23 min.", "r²SCAN single point, 80 runs: from 10 s (24 atoms, 9 k-points) to 40 s (32 atoms, 9 k-points) on 4 vCPUs (AMD EPYC), summing to 32 min.", "r²SCAN DFPT permittivity and Born charges with their ground state (8 atoms, 128 k-points, 432-point k-mesh for the density and further k-points of its own for the field's response): 2.4 min on 16 vCPUs (AMD EPYC).", "phono3py and FourPhonon, phonon Boltzmann transport with three-phonon scattering and randomly sampled four-phonon processes, after a fit of force constants to given forces (8 atoms, 1,458 three-phonon q-points): 5.9 min on 16 vCPUs (AMD EPYC).", "Together these used 11 vCPU-hours."]}}